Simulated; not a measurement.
{"formula": "CaMg2Ni9", "space_group": "R-3m", "property": "Bader charges", "method": {"name": "r²SCAN, with Bader's analysis of the density", "program": "our DFT code", "known_error": "In our tests on over 100 crystals, our DFT code's and VASP's mean charges of an element differed by 0.01 e in the median, and by about 0.3 e at most, in perchlorates, where our DFT code's match a calculation with all the electrons."}, "notes": ["Sites are numbered by element in the order of the structure's list, and are given only where an element's atoms differ by 0.05 e or more.", "A Bader charge is not an oxidation state: in a salt it's usually smaller, and in an alloy it also counts how the atoms share the space.", "Our own script averages the atoms' charges, and gives any maximum of the density on a bond between two like atoms of a non-metal or metalloid to those atoms.", "Electrons between the atoms, as in an electride, count as an atom's unless the density has a maximum there.", "The remaining notes are on the crystal's structure and ground state.", "r²SCAN can give a metal moments that are too large, or that the real one lacks, and can choose the wrong order."], "structure": {"cell": {"a": 4.82, "c": 23.339}, "sites": [["Ca", "3a", 0, 0, 0], ["Mg", "6c", 0, 0, 0.1434], ["Ni", "3b", 0, 0, 0.5], ["Ni", "6c", 0, 0, 0.3336], ["Ni", "18h", 0.1654, 0.8346, 0.2491]], "relaxed_in": "r²SCAN", "starting_structure": "a calculated one from the Materials Project"}, "values": {"mean_charges_e": {"Ca": 1.33, "Mg": 1.59, "Ni": -0.5}, "charges_of_unlike_sites_e": {"Ni1": -0.73, "Ni2": -0.24, "Ni3": -0.55}, "mean_basin_volumes_Å3": {"Ca": 11.8, "Mg": 5.8, "Ni": 14.8}}, "ground_state": {"method": "r²SCAN", "program": "our DFT code", "energy_above_hull_meV_per_atom": 0, "magnetic_order": "ferromagnetic"}, "run_times": {"this_property": ["Our DFT code, r²SCAN single point with Bader charges (12 atoms, 784 k-points, spin-polarised): 34 s on 16 vCPUs (AMD EPYC)."]}}